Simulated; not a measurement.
{"material": "amorphous B₀.₈Sn₀.₂O₁.₆ on 4H-SiC", "family": "amorphous insulators on GaN and silicon carbide", "design": {"channel": "4H-SiC", "host": "B", "guest": "Sn", "share": 0.2, "nitrogen": 0}, "what": "one periodic stack of amorphous B₀.₈Sn₀.₂O₁.₆ and 4H-SiC(0001), with two interfaces", "formula": "Sn9B36C120H24O84Si120", "method": "Quenched from the melt with the learned potential PET-MAD, and partly relaxed in r²SCAN with the channel's inner planes held. The barriers use this stack's line-up, HSE06 edges for the channel, and dielectric-dependent PBE0 edges for the vibrating glass. The channel is two mirrored halves, whose backs are capped with hydrogen and face each other across a gap.", "check_against_measurements": {"summary": "Barriers for holes were compared with 18 photoemission values from three groups, mostly of simple oxides on GaN. A change of insulator within one group's values was 0.63 eV off, against 1.03 eV for predicting no change, but among the metal oxides alone it was hardly better than predicting no change. Barriers for electrons failed the same check (1.6 eV off, no better than no change), and oxynitrides, the interface's own dipole and the other properties are unchecked.", "properties": {"barrier for holes": {"bar": "missed, with an error in a change of 0.63 eV, where 0.5 was allowed and predicting no change gives 1.03", "least_change_taken_as_resolved": "0.65 eV"}}, "failed": {"barrier for electrons": "an error in a change of 1.63 eV, against a bar of 0.50 and 1.60 for predicting no change"}}, "known_limit": "Against 12 measured cases on GaN and SiC, ten of this method's conduction edges were within about 0.8 eV, as often high as low. MgO's was about 3 eV too low, and that of an oxide of Al and Ti 1.5 eV too high. So a change in the barrier for electrons between insulators was no better than predicting none.", "caveats": ["By our own rule, a cell is partly crystallised if its cations' strongest Bragg peak is over half a perfect crystal's. Glassy ones have 0.15 to 0.4 of it, and some lie between.", "The hybrid's gaps of these glasses can miss those of real films by about 2 eV either way. Silica's is 9.9 eV against a measured 8.9 (Afanas'ev and Stesmans, 2000), and MgO's barriers on GaN are 2.3 eV for holes and 0.1 for electrons, against a measured 1.2 and 2.8 (Supardan and colleagues, 2019)."], "quench_ps": 14.4, "partly_crystallised": false, "strongest_bragg_peak_of_the_cations": 0.243, "barriers_ev": {"electrons": null, "holes": null}, "r2scan_gap_at_one_k_point_ev": 0.03, "largest_force_left_ev_angstrom": 0.22, "structure_from_learned_potential": {"lattice_angstrom": [[9.228, 5.328, 0.0], [-9.228, 5.328, 0.0], [0.0, 0.0, 46.343]], "sites_fractional": [["Si", 0.0015, 0.5027, 0.5909], ["Si", 0.1666, 0.8344, 0.5919], ["Si", 0.9981, 0.0004, 0.5905], ["Si", 0.1692, 0.3316, 0.5917], ["Si", 0.332, 0.67, 0.5922], ["Si", 0.3328, 0.1717, 0.5901], ["Si", 0.5006, 0.5067, 0.593], ["Si", 0.6637, 0.8341, 0.5919], ["Si", 0.5008, 0.0082, 0.5929], ["Si", 0.6697, 0.3369, 0.5905], ["Si", 0.835, 0.6702, 0.5921], ["Si", 0.8319, 0.1672, 0.5907], ["C", 0.1684, 0.6694, 0.5772], ["C", 0.3332, 0.0041, 0.5782], ["C", 0.1651, 0.1662, 0.5767], ["C", 0.3328, 0.5026, 0.5784], ["C", 0.4982, 0.8376, 0.5786], ["C", 0.5011, 0.3389, 0.578], ["C", 0.6671, 0.6688, 0.5781], ["C", 0.8311, 0.9998, 0.5776], ["C", 0.6673, 0.169, 0.577], ["C", 0.8348, 0.5038, 0.5774], ["C", 0.0005, 0.8351, 0.5776], ["C", 0.0018, 0.3331, 0.5783], ["Si", 0.1673, 0.6673, 0.5371], ["Si", 0.3333, 0.0004, 0.5375], ["Si", 0.1662, 0.1664, 0.5367], ["Si", 0.3332, 0.5006, 0.5376], ["Si", 0.4994, 0.8342, 0.5377], ["Si", 0.5003, 0.3349, 0.5374], ["Si", 0.6666, 0.6666, 0.5375], ["Si", 0.8325, 0.9995, 0.5371], ["Si", 0.6665, 0.1666, 0.537], ["Si", 0.8336, 0.501, 0.5372], ["Si", 0.0, 0.8333, 0.5372], ["Si", 0.0005, 0.3333, 0.5374], ["C", 0.1667, 0.5, 0.5235], ["C", 0.3333, 0.8333, 0.5235], ["C", 0.1667, 1.0, 0.5235], ["C", 0.3333, 0.3333, 0.5235], ["C", 0.5, 0.6667, 0.5235], ["C", 0.5, 0.1667, 0.5235], ["C", 0.6667, 0.5, 0.5235], ["C", 0.8333, 0.8333, 0.5235], ["C", 0.6667, 1.0, 0.5235], ["C", 0.8333, 0.3333, 0.5235], ["C", 0.0, 0.6667, 0.5235], ["C", 0.0, 0.1667, 0.5235], ["Si", 0.1667, 0.5, 0.4827], ["Si", 0.3333, 0.8333, 0.4827], ["Si", 0.1667, 1.0, 0.4827], ["Si", 0.3333, 0.3333, 0.4827], ["Si", 0.5, 0.6667, 0.4827], ["Si", 0.5, 0.1667, 0.4827], ["Si", 0.6667, 0.5, 0.4827], ["Si", 0.8333, 0.8333, 0.4827], ["Si", 0.6667, 1.0, 0.4827], ["Si", 0.8333, 0.3333, 0.4827], ["Si", 0.0, 0.6667, 0.4827], ["Si", 0.0, 0.1667, 0.4827], ["C", 0.1667, 0.6667, 0.4691], ["C", 0.3333, 0.0, 0.4691], ["C", 0.1667, 0.1667, 0.4691], ["C", 0.3333, 0.5, 0.4691], ["C", 0.5, 0.8333, 0.4691], ["C", 0.5, 0.3333, 0.4691], ["C", 0.6667, 0.6667, 0.4691], ["C", 0.8333, 0.0, 0.4691], ["C", 0.6667, 0.1667, 0.4691], ["C", 0.8333, 0.5, 0.4691], ["C", 0.0, 0.8333, 0.4691], ["C", 0.0, 0.3333, 0.4691], ["Si", 0.1667, 0.6667, 0.4283], ["Si", 0.3333, 0.0, 0.4283], ["Si", 0.1667, 0.1667, 0.4283], ["Si", 0.3333, 0.5, 0.4283], ["Si", 0.5, 0.8333, 0.4283], ["Si", 0.5, 0.3333, 0.4283], ["Si", 0.6667, 0.6667, 0.4283], ["Si", 0.8333, 0.0, 0.4283], ["Si", 0.6667, 0.1667, 0.4283], ["Si", 0.8333, 0.5, 0.4283], ["Si", 0.0, 0.8333, 0.4283], ["Si", 0.0, 0.3333, 0.4283], ["C", 1.0, 0.5, 0.4149], ["C", 0.1667, 0.8333, 0.4149], ["C", 0.0, 0.0, 0.4149], ["C", 0.1667, 0.3333, 0.4149], ["C", 0.3333, 0.6667, 0.4149], ["C", 0.3333, 0.1667, 0.4149], ["C", 0.5, 0.5, 0.4149], ["C", 0.6667, 0.8333, 0.4149], ["C", 0.5, 1.0, 0.4149], ["C", 0.6667, 0.3333, 0.4149], ["C", 0.8333, 0.6667, 0.4149], ["C", 0.8333, 0.1667, 0.4149], ["Si", 1.0, 0.5, 0.374], ["Si", 0.1667, 0.8333, 0.374], ["Si", 0.0, 0.0, 0.374], ["Si", 0.1667, 0.3333, 0.374], ["Si", 0.3333, 0.6667, 0.374], ["Si", 0.3333, 0.1667, 0.374], ["Si", 0.5, 0.5, 0.374], ["Si", 0.6667, 0.8333, 0.374], ["Si", 0.5, 1.0, 0.374], ["Si", 0.6667, 0.3333, 0.374], ["Si", 0.8333, 0.6667, 0.374], ["Si", 0.8333, 0.1667, 0.374], ["C", 0.1667, 0.6667, 0.3604], ["C", 0.3333, 0.0, 0.3604], ["C", 0.1667, 0.1667, 0.3604], ["C", 0.3333, 0.5, 0.3604], ["C", 0.5, 0.8333, 0.3604], ["C", 0.5, 0.3333, 0.3604], ["C", 0.6667, 0.6667, 0.3604], ["C", 0.8333, 0.0, 0.3604], ["C", 0.6667, 0.1667, 0.3604], ["C", 0.8333, 0.5, 0.3604], ["C", 0.0, 0.8333, 0.3604], ["C", 0.0, 0.3333, 0.3604], ["H", 0.1667, 0.6667, 0.3373], ["H", 0.3333, 0.0, 0.3373], ["H", 0.1667, 0.1667, 0.3373], ["H", 0.3333, 0.5, 0.3373], ["H", 0.5, 0.8333, 0.3373], ["H", 0.5, 0.3333, 0.3373], ["H", 0.6667, 0.6667, 0.3373], ["H", 0.8333, 0.0, 0.3373], ["H", 0.6667, 0.1667, 0.3373], ["H", 0.8333, 0.5, 0.3373], ["H", 0.0, 0.8333, 0.3373], ["H", 0.0, 0.3333, 0.3373], ["Si", 0.9992, 0.4928, 0.9993], ["Si", 0.1637, 0.8333, 0.9977], ["Si", 0.0009, 0.0, 0.9999], ["Si", 0.1758, 0.334, 0.9993], ["Si", 0.3375, 0.6686, 0.0002], ["Si", 0.333, 0.1711, 0.9992], ["Si", 0.4982, 0.4956, 0.0], ["Si", 0.6602, 0.8293, 0.9992], ["Si", 0.5039, 0.0066, 0.9998], ["Si", 0.6643, 0.3291, 0.0008], ["Si", 0.8365, 0.6668, 0.9985], ["Si", 0.8383, 0.1697, 0.001], ["C", 0.1658, 0.6651, 0.0118], ["C", 0.3331, 0.0012, 0.0122], ["C", 0.1664, 0.1657, 0.0145], ["C", 0.3359, 0.5025, 0.0146], ["C", 0.5, 0.8377, 0.0141], ["C", 0.5012, 0.3323, 0.0148], ["C", 0.6669, 0.6653, 0.0126], ["C", 0.8301, 0.9974, 0.0127], ["C", 0.6703, 0.1674, 0.0149], ["C", 0.8335, 0.4976, 0.0128], ["C", 0.9999, 0.8326, 0.014], ["C", 0.0065, 0.3329, 0.0142], ["Si", 0.1662, 0.6663, 0.0533], ["Si", 0.3328, 0.0002, 0.0533], ["Si", 0.1667, 0.1665, 0.0542], ["Si", 0.3336, 0.5002, 0.0543], ["Si", 0.5002, 0.8344, 0.0542], ["Si", 0.5, 0.3331, 0.0544], ["Si", 0.6668, 0.6663, 0.0535], ["Si", 0.8325, 0.9992, 0.0537], ["Si", 0.6671, 0.1666, 0.0547], ["Si", 0.8333, 0.4998, 0.0537], ["Si", 0.0002, 0.8333, 0.0539], ["Si", 0.0019, 0.3335, 0.0542], ["C", 0.1667, 0.5, 0.0678], ["C", 0.3333, 0.8333, 0.0678], ["C", 0.1667, 1.0, 0.0678], ["C", 0.3333, 0.3333, 0.0678], ["C", 0.5, 0.6667, 0.0678], ["C", 0.5, 0.1667, 0.0678], ["C", 0.6667, 0.5, 0.0678], ["C", 0.8333, 0.8333, 0.0678], ["C", 0.6667, 1.0, 0.0678], ["C", 0.8333, 0.3333, 0.0678], ["C", 0.0, 0.6667, 0.0678], ["C", 0.0, 0.1667, 0.0678], ["Si", 0.1667, 0.5, 0.1087], ["Si", 0.3333, 0.8333, 0.1087], ["Si", 0.1667, 1.0, 0.1087], ["Si", 0.3333, 0.3333, 0.1087], ["Si", 0.5, 0.6667, 0.1087], ["Si", 0.5, 0.1667, 0.1087], ["Si", 0.6667, 0.5, 0.1087], ["Si", 0.8333, 0.8333, 0.1087], ["Si", 0.6667, 1.0, 0.1087], ["Si", 0.8333, 0.3333, 0.1087], ["Si", 0.0, 0.6667, 0.1087], ["Si", 0.0, 0.1667, 0.1087], ["C", 0.1667, 0.6667, 0.1223], ["C", 0.3333, 0.0, 0.1223], ["C", 0.1667, 0.1667, 0.1223], ["C", 0.3333, 0.5, 0.1223], ["C", 0.5, 0.8333, 0.1223], ["C", 0.5, 0.3333, 0.1223], ["C", 0.6667, 0.6667, 0.1223], ["C", 0.8333, 0.0, 0.1223], ["C", 0.6667, 0.1667, 0.1223], ["C", 0.8333, 0.5, 0.1223], ["C", 0.0, 0.8333, 0.1223], ["C", 0.0, 0.3333, 0.1223], ["Si", 0.1667, 0.6667, 0.163], ["Si", 0.3333, 0.0, 0.163], ["Si", 0.1667, 0.1667, 0.163], ["Si", 0.3333, 0.5, 0.163], ["Si", 0.5, 0.8333, 0.163], ["Si", 0.5, 0.3333, 0.163], ["Si", 0.6667, 0.6667, 0.163], ["Si", 0.8333, 0.0, 0.163], ["Si", 0.6667, 0.1667, 0.163], ["Si", 0.8333, 0.5, 0.163], ["Si", 0.0, 0.8333, 0.163], ["Si", 0.0, 0.3333, 0.163], ["C", 1.0, 0.5, 0.1765], ["C", 0.1667, 0.8333, 0.1765], ["C", 0.0, 0.0, 0.1765], ["C", 0.1667, 0.3333, 0.1765], ["C", 0.3333, 0.6667, 0.1765], ["C", 0.3333, 0.1667, 0.1765], ["C", 0.5, 0.5, 0.1765], ["C", 0.6667, 0.8333, 0.1765], ["C", 0.5, 1.0, 0.1765], ["C", 0.6667, 0.3333, 0.1765], ["C", 0.8333, 0.6667, 0.1765], ["C", 0.8333, 0.1667, 0.1765], ["Si", 1.0, 0.5, 0.2173], ["Si", 0.1667, 0.8333, 0.2173], ["Si", 0.0, 0.0, 0.2173], ["Si", 0.1667, 0.3333, 0.2173], ["Si", 0.3333, 0.6667, 0.2173], ["Si", 0.3333, 0.1667, 0.2173], ["Si", 0.5, 0.5, 0.2173], ["Si", 0.6667, 0.8333, 0.2173], ["Si", 0.5, 1.0, 0.2173], ["Si", 0.6667, 0.3333, 0.2173], ["Si", 0.8333, 0.6667, 0.2173], ["Si", 0.8333, 0.1667, 0.2173], ["C", 0.1667, 0.6667, 0.2309], ["C", 0.3333, 0.0, 0.2309], ["C", 0.1667, 0.1667, 0.2309], ["C", 0.3333, 0.5, 0.2309], ["C", 0.5, 0.8333, 0.2309], ["C", 0.5, 0.3333, 0.2309], ["C", 0.6667, 0.6667, 0.2309], ["C", 0.8333, 0.0, 0.2309], ["C", 0.6667, 0.1667, 0.2309], ["C", 0.8333, 0.5, 0.2309], ["C", 0.0, 0.8333, 0.2309], ["C", 0.0, 0.3333, 0.2309], ["H", 0.1667, 0.6667, 0.254], ["H", 0.3333, 0.0, 0.254], ["H", 0.1667, 0.1667, 0.254], ["H", 0.3333, 0.5, 0.254], ["H", 0.5, 0.8333, 0.254], ["H", 0.5, 0.3333, 0.254], ["H", 0.6667, 0.6667, 0.254], ["H", 0.8333, 0.0, 0.254], ["H", 0.6667, 0.1667, 0.254], ["H", 0.8333, 0.5, 0.254], ["H", 0.0, 0.8333, 0.254], ["H", 0.0, 0.3333, 0.254], ["B", 0.216, 0.5333, 0.6944], ["O", 0.9505, 0.6551, 0.6694], ["Sn", 0.9925, 0.8438, 0.9407], ["O", 0.6469, 0.6181, 0.6888], ["Sn", 0.5477, 0.2002, 0.6535], ["O", 0.1359, 0.4243, 0.8091], ["O", 0.7737, 0.3573, 0.8905], ["O", 0.7279, 0.969, 0.9016], ["O", 0.6977, 0.0229, 0.8113], ["O", 0.781, 0.2151, 0.7615], ["O", 0.1281, 0.0771, 0.8193], ["O", 0.9972, 0.0081, 0.6254], ["B", 0.0048, 0.0512, 0.7458], ["O", 0.351, 0.3442, 0.9236], ["O", 0.6831, 0.2527, 0.7093], ["B", 0.9239, 0.3228, 0.9515], ["B", 0.7297, 0.1611, 0.7003], ["B", 0.9031, 0.7283, 0.6537], ["O", 0.5879, 0.3863, 0.6741], ["B", 0.4919, 0.7238, 0.9512], ["O", 0.3317, 0.6731, 0.6283], ["O", 0.3642, 0.586, 0.6926], ["O", 0.4802, 0.688, 0.9233], ["O", 0.8194, 0.6643, 0.7687], ["O", 0.9154, 0.3287, 0.8318], ["B", 0.3408, 0.3371, 0.9542], ["O", 0.7896, 0.104, 0.7175], ["B", 0.1244, 0.1415, 0.8444], ["O", 0.1461, 0.0939, 0.7431], ["O", 0.6515, 0.3017, 0.9658], ["O", 0.1747, 0.1105, 0.8687], ["O", 0.8207, 0.8153, 0.9169], ["B", 0.9137, 0.3828, 0.9], ["B", 0.8102, 0.1156, 0.6526], ["O", 0.5968, 0.1779, 0.9219], ["O", 0.3504, 0.2455, 0.7151], ["B", 0.6213, 0.3721, 0.8124], ["O", 0.6244, 0.2584, 0.8249], ["O", 0.8529, 0.1932, 0.9661], ["O", 0.745, 0.4963, 0.7154], ["B", 0.0479, 0.3271, 0.8292], ["O", 0.9233, 0.4221, 0.7197], ["O", 0.9749, 0.0528, 0.8981], ["O", 0.3324, 0.1936, 0.6256], ["B", 0.2796, 0.5229, 0.8078], ["O", 0.5774, 0.5172, 0.7624], ["O", 0.1871, 0.312, 0.6266], ["B", 0.6572, 0.4935, 0.6925], ["O", 0.8948, 0.9341, 0.8], ["O", 0.4955, 0.5277, 0.8893], ["O", 0.6346, 0.7506, 0.7312], ["B", 0.5938, 0.9525, 0.8318], ["O", 0.2071, 0.3369, 0.9651], ["B", 0.7039, 0.5282, 0.771], ["O", 0.5221, 0.0377, 0.9648], ["O", 0.9251, 0.3124, 0.9226], ["B", 0.283, 0.209, 0.7407], ["O", 0.0074, 0.5049, 0.625], ["B", 0.9248, 0.9674, 0.6512], ["Sn", 0.4168, 0.6956, 0.7351], ["B", 0.8419, 0.1552, 0.7448], ["O", 0.9849, 0.4573, 0.9645], ["O", 0.5374, 0.8147, 0.7733], ["O", 0.1556, 0.8604, 0.7169], ["O", 0.556, 0.3547, 0.8982], ["B", 0.5238, 0.5461, 0.8182], ["O", 0.4733, 0.47, 0.9659], ["O", 0.3138, 0.6479, 0.7932], ["B", 0.5123, 0.6577, 0.8971], ["O", 0.6765, 0.3395, 0.625], ["O", 0.4641, 0.8397, 0.8226], ["O", 0.5018, 0.0292, 0.6275], ["O", 0.1238, 0.4887, 0.6728], ["B", 0.4447, 0.7717, 0.7971], ["O", 0.6543, 0.8305, 0.6266], ["B", 0.2568, 0.2504, 0.6405], ["O", 0.1222, 0.9433, 0.907], ["Sn", 0.7612, 0.2225, 0.8028], ["O", 0.8482, 0.6682, 0.964], ["O", 0.0697, 0.2356, 0.845], ["O", 0.0935, 0.8879, 0.7891], ["Sn", 0.1275, 0.6606, 0.653], ["O", 0.8242, 0.1639, 0.6255], ["O", 0.3384, 0.2031, 0.9652], ["B", 0.7851, 0.3934, 0.7155], ["O", 0.1766, 0.55, 0.723], ["B", 0.4626, 0.4058, 0.9054], ["O", 0.7157, 0.1408, 0.6705], ["O", 0.7059, 0.419, 0.7868], ["B", 0.0926, 0.0356, 0.8924], ["O", 0.3778, 0.1058, 0.6786], ["O", 0.6184, 0.9941, 0.8598], ["O", 0.2757, 0.7894, 0.6822], ["B", 0.6461, 0.7343, 0.7018], ["O", 0.1518, 0.8331, 0.9632], ["O", 0.3562, 0.5003, 0.7511], ["B", 0.3283, 0.195, 0.6872], ["O", 0.1642, 0.8264, 0.6263], ["O", 0.3571, 0.2888, 0.7643], ["B", 0.6302, 0.9067, 0.8803], ["B", 0.0349, 0.962, 0.8025], ["O", 0.8395, 0.6826, 0.6267], ["O", 0.6113, 0.8137, 0.6842], ["B", 0.6357, 0.295, 0.9046], ["B", 0.2646, 0.8326, 0.7091], ["O", 0.9127, 0.9045, 0.7431], ["Sn", 0.497, 0.6772, 0.6524], ["O", 0.9971, 0.9985, 0.9655], ["O", 0.9078, 0.8503, 0.6655], ["O", 0.553, 0.7601, 0.8757], ["Sn", 0.0333, 0.7962, 0.7514], ["O", 0.6256, 0.8069, 0.9646], ["O", 0.377, 0.4943, 0.8205], ["O", 0.4938, 0.5185, 0.6281], ["O", 0.2558, 0.2437, 0.6697], ["O", 0.5573, 0.4387, 0.8245], ["B", 0.5859, 0.1704, 0.9511], ["B", 0.044, 0.5322, 0.7326], ["Sn", 0.7305, 0.7991, 0.7751], ["O", 0.8809, 0.0542, 0.6646], ["O", 0.9579, 0.1448, 0.7538], ["O", 0.0376, 0.6123, 0.7541], ["O", 0.3652, 0.8462, 0.7302], ["B", 0.8409, 0.9424, 0.9065], ["B", 0.43, 0.4352, 0.759], ["O", 0.6228, 0.6809, 0.8102], ["Sn", 0.899, 0.5149, 0.8544], ["O", 0.0215, 0.4802, 0.8832], ["O", 0.3629, 0.6822, 0.9655]]}, "structure_after_r2scan": {"lattice_angstrom": [[9.228, 5.328, 0.0], [-9.228, 5.328, 0.0], [0.0, 0.0, 46.343]], "sites_fractional": [["Si", 0.0004, 0.5007, 0.5908], ["Si", 0.1671, 0.8327, 0.592], ["Si", 0.9979, 0.9991, 0.5908], ["Si", 0.1693, 0.3301, 0.5918], ["Si", 0.3316, 0.6676, 0.5921], ["Si", 0.3327, 0.1696, 0.5897], ["Si", 0.5005, 0.5038, 0.5925], ["Si", 0.6637, 0.8323, 0.592], ["Si", 0.5, 0.0045, 0.5923], ["Si", 0.6686, 0.3346, 0.5908], ["Si", 0.835, 0.6687, 0.5921], ["Si", 0.8314, 0.1659, 0.591], ["C", 0.1673, 0.667, 0.5773], ["C", 0.3322, 0.0015, 0.5781], ["C", 0.1642, 0.164, 0.5768], ["C", 0.332, 0.5004, 0.5783], ["C", 0.4976, 0.8345, 0.5785], ["C", 0.5003, 0.3363, 0.5779], ["C", 0.6668, 0.6669, 0.5781], ["C", 0.8304, 0.9982, 0.5779], ["C", 0.6665, 0.1667, 0.5771], ["C", 0.833, 0.5014, 0.5775], ["C", 0.0003, 0.8337, 0.5779], ["C", 0.001, 0.331, 0.5786], ["Si", 0.1676, 0.6672, 0.5371], ["Si", 0.3333, 0.0003, 0.5373], ["Si", 0.1663, 0.1662, 0.5367], ["Si", 0.3332, 0.5004, 0.5375], ["Si", 0.4997, 0.834, 0.5376], ["Si", 0.5007, 0.3348, 0.5372], ["Si", 0.667, 0.6667, 0.5375], ["Si", 0.8326, 0.9995, 0.5373], ["Si", 0.6668, 0.1667, 0.537], ["Si", 0.8334, 0.5007, 0.5372], ["Si", 0.0004, 0.8335, 0.5374], ["Si", 0.0007, 0.3331, 0.5375], ["C", 0.1667, 0.5, 0.5235], ["C", 0.3333, 0.8333, 0.5235], ["C", 0.1667, 1.0, 0.5235], ["C", 0.3333, 0.3333, 0.5235], ["C", 0.5, 0.6667, 0.5235], ["C", 0.5, 0.1667, 0.5235], ["C", 0.6667, 0.5, 0.5235], ["C", 0.8333, 0.8333, 0.5235], ["C", 0.6667, 1.0, 0.5235], ["C", 0.8333, 0.3333, 0.5235], ["C", 0.0, 0.6667, 0.5235], ["C", 0.0, 0.1667, 0.5235], ["Si", 0.1667, 0.5, 0.4827], ["Si", 0.3333, 0.8333, 0.4827], ["Si", 0.1667, 1.0, 0.4827], ["Si", 0.3333, 0.3333, 0.4827], ["Si", 0.5, 0.6667, 0.4827], ["Si", 0.5, 0.1667, 0.4827], ["Si", 0.6667, 0.5, 0.4827], ["Si", 0.8333, 0.8333, 0.4827], ["Si", 0.6667, 1.0, 0.4827], ["Si", 0.8333, 0.3333, 0.4827], ["Si", 0.0, 0.6667, 0.4827], ["Si", 0.0, 0.1667, 0.4827], ["C", 0.1667, 0.6667, 0.4691], ["C", 0.3333, 0.0, 0.4691], ["C", 0.1667, 0.1667, 0.4691], ["C", 0.3333, 0.5, 0.4691], ["C", 0.5, 0.8333, 0.4691], ["C", 0.5, 0.3333, 0.4691], ["C", 0.6667, 0.6667, 0.4691], ["C", 0.8333, 0.0, 0.4691], ["C", 0.6667, 0.1667, 0.4691], ["C", 0.8333, 0.5, 0.4691], ["C", 0.0, 0.8333, 0.4691], ["C", 0.0, 0.3333, 0.4691], ["Si", 0.1667, 0.6667, 0.4283], ["Si", 0.3333, 0.0, 0.4283], ["Si", 0.1667, 0.1667, 0.4283], ["Si", 0.3333, 0.5, 0.4283], ["Si", 0.5, 0.8333, 0.4283], ["Si", 0.5, 0.3333, 0.4283], ["Si", 0.6667, 0.6667, 0.4283], ["Si", 0.8333, 0.0, 0.4283], ["Si", 0.6667, 0.1667, 0.4283], ["Si", 0.8333, 0.5, 0.4283], ["Si", 0.0, 0.8333, 0.4283], ["Si", 0.0, 0.3333, 0.4283], ["C", 1.0, 0.5, 0.4149], ["C", 0.1667, 0.8333, 0.4149], ["C", 0.0, 0.0, 0.4149], ["C", 0.1667, 0.3333, 0.4149], ["C", 0.3333, 0.6667, 0.4149], ["C", 0.3333, 0.1667, 0.4149], ["C", 0.5, 0.5, 0.4149], ["C", 0.6667, 0.8333, 0.4149], ["C", 0.5, 1.0, 0.4149], ["C", 0.6667, 0.3333, 0.4149], ["C", 0.8333, 0.6667, 0.4149], ["C", 0.8333, 0.1667, 0.4149], ["Si", 1.0, 0.5, 0.374], ["Si", 0.1667, 0.8333, 0.374], ["Si", 0.0, 0.0, 0.374], ["Si", 0.1667, 0.3333, 0.374], ["Si", 0.3333, 0.6667, 0.374], ["Si", 0.3333, 0.1667, 0.374], ["Si", 0.5, 0.5, 0.374], ["Si", 0.6667, 0.8333, 0.374], ["Si", 0.5, 1.0, 0.374], ["Si", 0.6667, 0.3333, 0.374], ["Si", 0.8333, 0.6667, 0.374], ["Si", 0.8333, 0.1667, 0.374], ["C", 0.1667, 0.6667, 0.3604], ["C", 0.3333, 0.0, 0.3604], ["C", 0.1667, 0.1667, 0.3604], ["C", 0.3333, 0.5, 0.3604], ["C", 0.5, 0.8333, 0.3604], ["C", 0.5, 0.3333, 0.3604], ["C", 0.6667, 0.6667, 0.3604], ["C", 0.8333, 0.0, 0.3604], ["C", 0.6667, 0.1667, 0.3604], ["C", 0.8333, 0.5, 0.3604], ["C", 0.0, 0.8333, 0.3604], ["C", 0.0, 0.3333, 0.3604], ["H", 0.1667, 0.6667, 0.3373], ["H", 0.3333, 0.0, 0.3373], ["H", 0.1667, 0.1667, 0.3373], ["H", 0.3333, 0.5, 0.3373], ["H", 0.5, 0.8333, 0.3373], ["H", 0.5, 0.3333, 0.3373], ["H", 0.6667, 0.6667, 0.3373], ["H", 0.8333, 0.0, 0.3373], ["H", 0.6667, 0.1667, 0.3373], ["H", 0.8333, 0.5, 0.3373], ["H", 0.0, 0.8333, 0.3373], ["H", 0.0, 0.3333, 0.3373], ["Si", 0.9994, 0.4938, 0.9991], ["Si", 0.1655, 0.8349, 0.9977], ["Si", 0.0015, 0.0016, 0.9999], ["Si", 0.1756, 0.335, 0.9993], ["Si", 0.3381, 0.669, 0.9997], ["Si", 0.3335, 0.1712, 0.9992], ["Si", 0.4988, 0.4958, 0.9999], ["Si", 0.661, 0.8293, 0.9989], ["Si", 0.5042, 0.0061, 0.0001], ["Si", 0.6642, 0.3289, 0.0005], ["Si", 0.8379, 0.6685, 0.9981], ["Si", 0.8382, 0.1701, 0.0009], ["C", 0.1658, 0.6649, 0.0115], ["C", 0.3326, 0.0005, 0.0123], ["C", 0.1653, 0.1649, 0.0146], ["C", 0.3351, 0.5022, 0.0145], ["C", 0.4996, 0.8368, 0.014], ["C", 0.5006, 0.3315, 0.0147], ["C", 0.6666, 0.6644, 0.0124], ["C", 0.8293, 0.997, 0.0125], ["C", 0.6699, 0.1668, 0.0149], ["C", 0.8328, 0.4974, 0.0124], ["C", 0.9999, 0.8326, 0.0139], ["C", 0.0057, 0.3326, 0.0141], ["Si", 0.1668, 0.6667, 0.0532], ["Si", 0.3332, 0.0006, 0.0535], ["Si", 0.167, 0.1669, 0.0544], ["Si", 0.334, 0.5007, 0.0543], ["Si", 0.5006, 0.8347, 0.0542], ["Si", 0.5004, 0.3334, 0.0545], ["Si", 0.6671, 0.6664, 0.0535], ["Si", 0.8326, 0.9995, 0.0537], ["Si", 0.6676, 0.167, 0.0547], ["Si", 0.8334, 0.5001, 0.0536], ["Si", 0.0006, 0.8338, 0.0539], ["Si", 0.0022, 0.3339, 0.0543], ["C", 0.1667, 0.5, 0.0678], ["C", 0.3333, 0.8333, 0.0678], ["C", 0.1667, 1.0, 0.0678], ["C", 0.3333, 0.3333, 0.0678], ["C", 0.5, 0.6667, 0.0678], ["C", 0.5, 0.1667, 0.0678], ["C", 0.6667, 0.5, 0.0678], ["C", 0.8333, 0.8333, 0.0678], ["C", 0.6667, 1.0, 0.0678], ["C", 0.8333, 0.3333, 0.0678], ["C", 0.0, 0.6667, 0.0678], ["C", 0.0, 0.1667, 0.0678], ["Si", 0.1667, 0.5, 0.1087], ["Si", 0.3333, 0.8333, 0.1087], ["Si", 0.1667, 1.0, 0.1087], ["Si", 0.3333, 0.3333, 0.1087], ["Si", 0.5, 0.6667, 0.1087], ["Si", 0.5, 0.1667, 0.1087], ["Si", 0.6667, 0.5, 0.1087], ["Si", 0.8333, 0.8333, 0.1087], ["Si", 0.6667, 1.0, 0.1087], ["Si", 0.8333, 0.3333, 0.1087], ["Si", 0.0, 0.6667, 0.1087], ["Si", 0.0, 0.1667, 0.1087], ["C", 0.1667, 0.6667, 0.1223], ["C", 0.3333, 0.0, 0.1223], ["C", 0.1667, 0.1667, 0.1223], ["C", 0.3333, 0.5, 0.1223], ["C", 0.5, 0.8333, 0.1223], ["C", 0.5, 0.3333, 0.1223], ["C", 0.6667, 0.6667, 0.1223], ["C", 0.8333, 0.0, 0.1223], ["C", 0.6667, 0.1667, 0.1223], ["C", 0.8333, 0.5, 0.1223], ["C", 0.0, 0.8333, 0.1223], ["C", 0.0, 0.3333, 0.1223], ["Si", 0.1667, 0.6667, 0.163], ["Si", 0.3333, 0.0, 0.163], ["Si", 0.1667, 0.1667, 0.163], ["Si", 0.3333, 0.5, 0.163], ["Si", 0.5, 0.8333, 0.163], ["Si", 0.5, 0.3333, 0.163], ["Si", 0.6667, 0.6667, 0.163], ["Si", 0.8333, 0.0, 0.163], ["Si", 0.6667, 0.1667, 0.163], ["Si", 0.8333, 0.5, 0.163], ["Si", 0.0, 0.8333, 0.163], ["Si", 0.0, 0.3333, 0.163], ["C", 1.0, 0.5, 0.1765], ["C", 0.1667, 0.8333, 0.1765], ["C", 0.0, 0.0, 0.1765], ["C", 0.1667, 0.3333, 0.1765], ["C", 0.3333, 0.6667, 0.1765], ["C", 0.3333, 0.1667, 0.1765], ["C", 0.5, 0.5, 0.1765], ["C", 0.6667, 0.8333, 0.1765], ["C", 0.5, 1.0, 0.1765], ["C", 0.6667, 0.3333, 0.1765], ["C", 0.8333, 0.6667, 0.1765], ["C", 0.8333, 0.1667, 0.1765], ["Si", 1.0, 0.5, 0.2173], ["Si", 0.1667, 0.8333, 0.2173], ["Si", 0.0, 0.0, 0.2173], ["Si", 0.1667, 0.3333, 0.2173], ["Si", 0.3333, 0.6667, 0.2173], ["Si", 0.3333, 0.1667, 0.2173], ["Si", 0.5, 0.5, 0.2173], ["Si", 0.6667, 0.8333, 0.2173], ["Si", 0.5, 1.0, 0.2173], ["Si", 0.6667, 0.3333, 0.2173], ["Si", 0.8333, 0.6667, 0.2173], ["Si", 0.8333, 0.1667, 0.2173], ["C", 0.1667, 0.6667, 0.2309], ["C", 0.3333, 0.0, 0.2309], ["C", 0.1667, 0.1667, 0.2309], ["C", 0.3333, 0.5, 0.2309], ["C", 0.5, 0.8333, 0.2309], ["C", 0.5, 0.3333, 0.2309], ["C", 0.6667, 0.6667, 0.2309], ["C", 0.8333, 0.0, 0.2309], ["C", 0.6667, 0.1667, 0.2309], ["C", 0.8333, 0.5, 0.2309], ["C", 0.0, 0.8333, 0.2309], ["C", 0.0, 0.3333, 0.2309], ["H", 0.1667, 0.6667, 0.254], ["H", 0.3333, 0.0, 0.254], ["H", 0.1667, 0.1667, 0.254], ["H", 0.3333, 0.5, 0.254], ["H", 0.5, 0.8333, 0.254], ["H", 0.5, 0.3333, 0.254], ["H", 0.6667, 0.6667, 0.254], ["H", 0.8333, 0.0, 0.254], ["H", 0.6667, 0.1667, 0.254], ["H", 0.8333, 0.5, 0.254], ["H", 0.0, 0.8333, 0.254], ["H", 0.0, 0.3333, 0.254], ["B", 0.2071, 0.5049, 0.6926], ["O", 0.9583, 0.6591, 0.6691], ["Sn", 0.0008, 0.8523, 0.9407], ["O", 0.6439, 0.6065, 0.6838], ["Sn", 0.5319, 0.1853, 0.652], ["O", 0.1222, 0.4551, 0.8216], ["O", 0.7647, 0.352, 0.8894], ["O", 0.7268, 0.964, 0.9014], ["O", 0.6882, 0.0001, 0.805], ["O", 0.7891, 0.2174, 0.7614], ["O", 0.0841, 0.0114, 0.8232], ["O", 0.9976, 0.0083, 0.6258], ["B", 0.9684, 0.0031, 0.7456], ["O", 0.3472, 0.3416, 0.9235], ["O", 0.6719, 0.2411, 0.7098], ["B", 0.9209, 0.3234, 0.9513], ["B", 0.7172, 0.1485, 0.7005], ["B", 0.9051, 0.7275, 0.6535], ["O", 0.5623, 0.3631, 0.6738], ["B", 0.4924, 0.7207, 0.9507], ["O", 0.3298, 0.6679, 0.6284], ["O", 0.3547, 0.5551, 0.6913], ["O", 0.483, 0.6804, 0.9232], ["O", 0.7931, 0.6077, 0.7663], ["O", 0.8856, 0.2991, 0.8318], ["B", 0.3383, 0.3356, 0.954], ["O", 0.7736, 0.088, 0.7178], ["B", 0.1021, 0.1151, 0.8425], ["O", 0.1078, 0.0557, 0.7394], ["O", 0.6489, 0.2981, 0.9656], ["O", 0.17, 0.1208, 0.8678], ["O", 0.8295, 0.8201, 0.9166], ["B", 0.9043, 0.377, 0.8987], ["B", 0.8039, 0.1103, 0.6528], ["O", 0.6018, 0.1701, 0.9221], ["O", 0.3233, 0.2091, 0.7151], ["B", 0.5741, 0.3128, 0.8145], ["O", 0.576, 0.1951, 0.8245], ["O", 0.8516, 0.1938, 0.9659], ["O", 0.7501, 0.492, 0.7093], ["B", 0.0276, 0.3177, 0.8308], ["O", 0.917, 0.4066, 0.7155], ["O", 0.9764, 0.0614, 0.8986], ["O", 0.3329, 0.1888, 0.6256], ["B", 0.2634, 0.5176, 0.8133], ["O", 0.5557, 0.4271, 0.7558], ["O", 0.1887, 0.3087, 0.6265], ["B", 0.6492, 0.4797, 0.6888], ["O", 0.8548, 0.8643, 0.8021], ["O", 0.5125, 0.5223, 0.8907], ["O", 0.6156, 0.6971, 0.73], ["B", 0.6075, 0.9257, 0.8283], ["O", 0.2044, 0.3349, 0.9651], ["B", 0.6774, 0.4727, 0.7713], ["O", 0.5211, 0.0342, 0.9651], ["O", 0.9176, 0.3141, 0.9223], ["B", 0.2464, 0.1662, 0.7396], ["O", 0.0031, 0.5023, 0.6248], ["B", 0.9223, 0.9652, 0.6513], ["Sn", 0.401, 0.6517, 0.7344], ["B", 0.8229, 0.1308, 0.7456], ["O", 0.9845, 0.4577, 0.9644], ["O", 0.5315, 0.7779, 0.7717], ["O", 0.1475, 0.8302, 0.7194], ["O", 0.5325, 0.3209, 0.8972], ["B", 0.4806, 0.485, 0.817], ["O", 0.4713, 0.4678, 0.9658], ["O", 0.3067, 0.6263, 0.7932], ["B", 0.5214, 0.6502, 0.8976], ["O", 0.6695, 0.3315, 0.6254], ["O", 0.4831, 0.798, 0.8227], ["O", 0.4986, 0.0181, 0.6271], ["O", 0.1172, 0.4761, 0.6712], ["B", 0.4453, 0.7392, 0.7962], ["O", 0.6539, 0.8266, 0.627], ["B", 0.2514, 0.2403, 0.6403], ["O", 0.1337, 0.9637, 0.908], ["Sn", 0.7354, 0.1983, 0.8019], ["O", 0.8532, 0.6752, 0.9636], ["O", 0.0522, 0.2096, 0.8359], ["O", 0.0675, 0.8469, 0.7885], ["Sn", 0.129, 0.6549, 0.6526], ["O", 0.8222, 0.1618, 0.6259], ["O", 0.3348, 0.201, 0.9652], ["B", 0.7797, 0.383, 0.7121], ["O", 0.1661, 0.5075, 0.7223], ["B", 0.4596, 0.3926, 0.9052], ["O", 0.7062, 0.1317, 0.6706], ["O", 0.6846, 0.3844, 0.7928], ["B", 0.0969, 0.0484, 0.8926], ["O", 0.365, 0.0841, 0.6779], ["O", 0.6466, 0.9793, 0.8553], ["O", 0.2722, 0.7686, 0.6838], ["B", 0.6353, 0.7091, 0.7004], ["O", 0.1553, 0.8362, 0.9631], ["O", 0.3552, 0.4679, 0.7535], ["B", 0.3101, 0.1684, 0.6866], ["O", 0.1673, 0.8233, 0.6265], ["O", 0.3128, 0.2374, 0.7645], ["B", 0.6408, 0.8958, 0.8786], ["B", 0.9988, 0.906, 0.804], ["O", 0.839, 0.6794, 0.6269], ["O", 0.5958, 0.7945, 0.6859], ["B", 0.6276, 0.2793, 0.9036], ["B", 0.2559, 0.8017, 0.7112], ["O", 0.886, 0.8543, 0.7435], ["Sn", 0.496, 0.669, 0.6516], ["O", 0.998, 0.0016, 0.9655], ["O", 0.9047, 0.8472, 0.6655], ["O", 0.5631, 0.7493, 0.8755], ["Sn", 0.011, 0.7487, 0.7514], ["O", 0.6255, 0.8047, 0.9644], ["O", 0.3496, 0.4709, 0.8245], ["O", 0.4933, 0.5123, 0.6277], ["O", 0.2395, 0.2206, 0.6693], ["O", 0.4883, 0.3621, 0.8238], ["B", 0.5875, 0.1659, 0.9512], ["B", 0.0358, 0.4989, 0.7311], ["Sn", 0.709, 0.7464, 0.7728], ["O", 0.8738, 0.0482, 0.6649], ["O", 0.9122, 0.0846, 0.7563], ["O", 0.0316, 0.574, 0.754], ["O", 0.3504, 0.8042, 0.7326], ["B", 0.845, 0.9464, 0.9067], ["B", 0.41, 0.3805, 0.7577], ["O", 0.5893, 0.5966, 0.8031], ["Sn", 0.8938, 0.4999, 0.8511], ["O", 0.0117, 0.4665, 0.8809], ["O", 0.3634, 0.6802, 0.965]]}, "definitions": "The barrier for holes is the channel's valence edge less the insulator's, and that for electrons is the insulator's conduction edge less the channel's. By our own rule, the glass's valence edge passes over one filled level for every 20 anions, which in oxides usually puts it 0.2 to 0.7 eV under the highest, and with nitrogen can put it further. Its conduction edge passes over up to as many empty levels that are spread over fewer than ten atoms.", "notes_on_the_results": {"why_null": "Most of this design's stacks have no gap, so charge can cross their interfaces and pin the line-up. The mean barriers are left null, as are those of each stack with no gap."}, "run_times": ["r²SCAN and HSE06 on the channel's crystal (8 atoms): 8 s on 16 vCPUs (Intel Xeon).", "melt, quench and vibrations of the glass with PET-MAD, 6 runs (130 atoms): 2,606 to 3,241 s each on 4 vCPUs (AMD EPYC).", "r²SCAN relaxation of the glass in the DFT code, 6 runs (130 atoms): 393 to 1,575 s each on 16 vCPUs (Intel Xeon).", "levels of the glass in the DFT code, once with HSE06 and twice with dielectric-dependent PBE0, 6 runs (130 atoms): 357 to 1,425 s each on 16 vCPUs (Intel Xeon).", "melt and quench of the insulator on the channel with PET-MAD, 10 runs (297 atoms): 639 to 1,884 s each on 16 vCPUs (AMD EPYC, Intel Xeon).", "r²SCAN relaxation of the stack in the DFT code, 10 runs (393 atoms): 293 to 904 s each on 16 vCPUs (Intel Xeon)."]}